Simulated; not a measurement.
{"formula": "Rb3Li2GaF9", "space_group": "P-3m1", "property": "magnetic ground state among collinear orders", "method": {"name": "r²SCAN", "program": "dft", "known_error": "On oxides and halides that come out as metals without a U in our tests, it told rightly whether a magnet has a net moment or is an antiferromagnet in 25 of 44, and gave moments to 32 of 38 that have no magnetic order. Its competing phases and elements may have used any of our builds. Put on one zero, their energies agreed within 0.13 meV per atom in nine of ten, but about one magnetic run in fifty ended in another state."}, "notes": ["The moments are spins alone, and a site's is that within a sphere whose radius is about 0.4 of its atom's shortest bond.", "A label such as F1 counts that element's sites, in the structure's order.", "r²SCAN can give a metal moments that are too large, or that the real one lacks, and can choose the wrong order."], "caution": "Some of these results are doubtful; see the notes after them.", "values": {"magnetic_order": "ferromagnetic", "kind_of_order_is_decided_in_this_method": false, "net_moment_μB_per_formula_unit": 1.0, "magnetisation_T": 0.057, "site_moments_μB": {"F1": 0.33}, "spin_polarisation_at_fermi_level_percent": -100, "whole_band_gap_of_the_insulating_spin_eV": 7.87, "list_of_orders": [{"order": "parallel spins", "energy_meV_per_magnetic_atom": 0}, {"order": "spins opposed in none of the F1–F1 pairs at 2.85 Å and all at 7.21 Å", "energy_meV_per_magnetic_atom": 0.0}, {"order": "spins opposed in 1/3 of the F1–F1 pairs at 2.85 Å and all at 7.21 Å", "energy_meV_per_magnetic_atom": 25}, {"order": "spins opposed in 1/3 of the F1–F1 pairs at 2.85 Å and none at 7.21 Å", "energy_meV_per_magnetic_atom": 25}]}, "structure": {"cell": {"a": 5.705, "c": 7.209}, "sites": [["Rb", "1a", 0, 0, 0], ["Rb", "2d", "1/3", "2/3", 0.3263], ["Li", "2d", "1/3", "2/3", 0.812], ["Ga", "1b", 0, 0, 0.5], ["F", "3e", 0.5, 0, 0], ["F", "6i", 0.1577, 0.8423, 0.6528]], "relaxed_in": "r²SCAN", "starting_structure": "a calculated one from the Alexandria database"}, "ground_state": {"method": "r²SCAN", "program": "dft", "energy_above_hull_meV_per_atom": 44}, "notes_on_the_results": {"notes": ["By their coarse meshes of k-points, the list's energies can be several meV off.", "The polarisation is averaged over about 0.1 eV, and is negative since it favours the minority spin.", "The magnetic order is undecided, since the lowest states are too close to rank with confidence. One of them has opposed spins and no net moment, and the values are for another.", "This is the lowest state found from eight collinear starts. The list's distances and energies, per magnetic atom, are from rougher runs with fewer k-points, on the structure relaxed from parallel spins. With the full k-points, and relaxed only where that promised a gain, the best other state lies within 0.1 meV per magnetic atom of it. The list leaves out further states, from +45 up. The atoms that count as magnetic here are 1/3 of the F.", "The ground state's Fermi level lies about 0.2 eV below a gap of about 7.4 eV, with 1 hole between them for every 15 atoms. It is a half-metal, with its gap in the majority spin. The crystal's carriers and moments are those of holes in its anions' p bands. A functional without exact exchange spreads such holes too far, and so can a hybrid on the same symmetric structure. A real crystal would probably trap them, on single anions or in bonds between two, and not be a magnetic metal."]}}